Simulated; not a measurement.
{"formula": "CuCd(SeO3)2", "space_group": "P2_1/c", "property": "relaxed structure and ground state", "method": {"name": "vdW-DF-cx", "program": "VASP 6.6.1", "in_general": "The crystal is relaxed with density functional theory in VASP, a plane-wave PAW code, using vdW-DF-cx, a nonlocal van der Waals functional, with spin. DFT starts from a learned potential's guess (PET-MAD or PET-OMat) where that lies near the starting structure, and from the starting structure too where the guess goes far. A few collinear magnetic orders are tried wherever a moment survives, and the relaxation keeps the starting symmetry unless such an order lowers it. All this is at 0 K, for perfectly ordered crystals, without zero-point energy, spin–orbit coupling or a Hubbard U. VASP gives the energies, forces and stresses, and our own optimiser moves the atoms and the cell, with the stress corrected for the finite cutoff."}, "values": {"volume_Å3_per_atom": 14.05, "density_g_per_cm3": 5.08, "formation_energy_eV_per_atom": -0.875, "band_gap_eV": 0.86, "least_direct_gap_eV": 0.86, "magnetic_order": "antiferromagnetic", "net_spin_moment_μB_per_formula_unit": 0.0, "largest_atomic_spin_moment_μB": 0.59}, "structure": {"cell": {"a": 7.54, "b": 10.417, "c": 7.17, "beta": 93.59}, "sites": [["Cu", "4e", 0.1851, 0.0844, 0.4799], ["Cd", "4e", 0.2371, 0.0541, 0.022], ["Se", "4e", 0.0701, 0.7256, 0.7456], ["Se", "4e", 0.4433, 0.6076, 0.1934], ["O", "4e", 0.046, 0.6236, 0.9335], ["O", "4e", 0.0495, 0.6155, 0.5642], ["O", "4e", 0.1439, 0.2079, 0.2739], ["O", "4e", 0.2814, 0.0117, 0.7171], ["O", "4e", 0.3692, 0.0095, 0.3346], ["O", "4e", 0.4859, 0.6419, 0.4247]], "relaxed_in": "vdW-DF-cx", "starting_structure": "a measured one from the Crystallography Open Database", "before_relaxation": {"space_group": "P2_1/c", "cell": {"a": 7.515, "b": 10.394, "c": 7.257, "beta": 94.4}, "sites": [["Cu", "4e", 0.1835, 0.0819, 0.4769], ["Cd", "4e", 0.2396, 0.0497, 0.0134], ["Se", "4e", 0.0676, 0.7201, 0.7462], ["Se", "4e", 0.4468, 0.6071, 0.1975], ["O", "4e", 0.0433, 0.6198, 0.9278], ["O", "4e", 0.0477, 0.6139, 0.5687], ["O", "4e", 0.139, 0.2109, 0.2787], ["O", "4e", 0.2882, 0.011, 0.7123], ["O", "4e", 0.3685, 0.0144, 0.3305], ["O", "4e", 0.4866, 0.6382, 0.424]]}}, "measured": ["Measured at an unlisted temperature: a = 7.515 Å, b = 10.394 Å, c = 7.257 Å and β = 94.40° (Cao et al., Dalton Transactions, 2015; COD 7035127). The relaxed volume is 0.6% smaller. In the measured cell, the relaxed fractional coordinates put every atom within 0.09 Å of its measured place."], "notes_on_the_results": {"notes": ["Relaxed CuCd(SeO₃)₂: space group P2_1/c, 40 atoms in the primitive cell, 14.05 Å³ per atom, 5.08 g/cm³", "Neighbours: Cu has 5 O (4 at 1.93 to 1.97 and 1 at 2.42 Å). Cd has 7 O (6 at 2.28 to 2.55 and 1 at 2.89 Å) [1 more O at 3.11 Å]. Se1 and Se2 have 3 O at 1.71 to 1.77 Å [SeO₃ trigonal pyramid]. O1 has 1 Se at 1.73 Å and 2 Cu at 1.93 and 2.42 Å. O2 has 1 Se at 1.73 Å and 2 Cd at 2.30 Å. O3, O4 and O5 have 1 Se at 1.75 to 1.77 Å, 1 Cu at 1.95 to 1.97 Å (Se–O–Cu 114 to 116°) and 1 Cd at 2.28 to 2.55 Å. O6 has 1 Se at 1.71 Å and 2 Cd at 2.29 and 2.89 Å. The shortest Cd–Se distance is 3.11 Å, Cu–Cu 3.33 Å, Cu–Cd 3.35 Å and Cd–Cd 3.74 Å.", "Formation energy: −0.875 eV per atom, from fcc Cu (space group Fm-3m), hcp Cd (space group P6_3/mmc), trigonal Se (space group P3_121) and O₂ molecules.", "Magnetism: undecided, since the lowest states are too close to rank with confidence. One has a net moment of 1.0 μB per formula unit, and the results here are for another, which is antiferromagnetic, with no net moment. Spins are opposed in all of the Cu–Cu pairs at 3.33 Å. The spins form alternating (100) layers, 2.8 to 4.7 Å apart. The moments within atomic spheres, whose radii are about 0.4 of each atom's shortest bond and so grow with it, are Cu ±0.59, O1 ±0.09, O3 ±0.09, O4 ±0.06, O5 ±0.08 μB.", "No state is clearly lower than this one, of those found from 13 collinear starts. On the structure relaxed from parallel spins, rougher runs with fewer k-points give the states these energies in meV per Cu, by the share of Cu–Cu pairs that are opposed: none at 3.33 Å, none at 4.98 Å and all at 5.06 Å, −2.3; all at 3.33 Å, half at 4.98 Å and all at 5.06 Å, −1.3; none at 3.33 Å, half at 4.98 Å and all at 5.06 Å, −1.2; this order (all at 3.33 Å, none at 4.98 Å and all at 5.06 Å), −0.5; parallel, 0. With the full k-points, and relaxed only where that promised a gain, this state lies 0.5 meV per Cu below parallel spins. Relaxing this order promised next to no gain, so its structure is the one to which the parallel start relaxed. The gap depends on the order: in vdW-DF-cx and on the same k-points, the other state, with a net moment of 1.0 μB per formula unit, has a gap that is 0.09 eV narrower. The list leaves out further states, from −0.3 up.", "Band gap (vdW-DF-cx): 0.86 eV, direct, at the zone-boundary point k = (0.5, 0.5, 0). Here k is in the reciprocal axes of the conventional cell."]}, "run_times": {"this_calculation": ["The learned potential PET-MAD, first guess at the structure, which DFT may not use (40 atoms): 17 s on 4 vCPUs (AMD EPYC).", "VASP, vdW-DF-cx single point, 22 runs: from 2.5 min (40 atoms, 24 k-points, light settings) to 50 min (80 atoms, 20 k-points, spin-polarised) on 32 vCPUs, summing to 5.3 h.", "The learned potential PET-OMat, finite-difference Hessian to precondition DFT's relaxation (40 atoms): 13 s on 4 vCPUs (Intel Xeon).", "VASP, vdW-DF-cx relaxation (40 atoms, 24 k-points, spin-polarised, 5 steps): 24 min on 32 vCPUs (AMD EPYC).", "VASP, vdW-DF-cx single point with band energies (40 atoms, 40 k-points, bands at 136 k-points, spin-polarised): 38 min on 32 vCPUs (AMD EPYC).", "Together these used 203 vCPU-hours."]}}